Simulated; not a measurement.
{"formula": "HfAuZn11", "space_group": "C2/m", "property": "Mössbauer parameters", "of": {"nucleus": "197Au"}, "method": {"name": "r²SCAN", "program": "dft", "known_error": "Those of linear gold(I) were 11 to 38% too small, and those of square-planar gold(III) up to 1.9 mm/s off, most of all where the measured one is near zero."}, "notes": ["Spin–orbit coupling is left out, which can move the gradients at and beside Hf and Au. In our tests it moved some heavy elements' by next to nothing, and Bi's in Bi₂Se₃ by over half.", "The line was fitted to shifts from −1.47 to +2.45 mm/s, so one outside that range may be further off."], "structure": {"cell": {"a": 5.159, "b": 12.215, "c": 6.666, "beta": 112.82}, "sites": [["Hf", "2a", 0, 0, 0], ["Au", "2d", 0, 0.5, 0.5], ["Zn", "2c", 0, 0, 0.5], ["Zn", "4e", 0.25, 0.25, 0], ["Zn", "8j", 0.1143, 0.3936, 0.2072], ["Zn", "8j", 0.1684, 0.1776, 0.3484]], "relaxed_in": "r²SCAN", "starting_structure": "a calculated one from the Alexandria database"}, "values": {"sites": {"Au": {"isomer_shift_mm_per_s": null, "quadrupole_splitting_mm_per_s": 0.92, "Vzz_1e21_V_per_m2": 7.91, "asymmetry": 0.77, "Vzz_axis": "along b"}}}, "ground_state": {"method": "r²SCAN", "program": "dft", "energy_above_hull_meV_per_atom": 32, "magnetic_order": "none"}, "notes_on_the_results": {"notes": ["The parameters are for atoms at rest. Velocities are for the γ ray of 77.3 keV. The splitting has the sign of eQVzz, for the ground level's tabulated quadrupole moment Q of +547 mb (Stone, IAEA, INDC(NDS)-0833, 2021).", "At Au the isomer shift comes out as +2.58 mm/s.", "By Löwdin's projections in the DFT code, Au's d orbitals hold 9.74 electrons, and dxy + dx²−y² − (dxz + dyz)/2 − dz² is −0.03, with z along the axis of Vzz. These counts move charge from anions to cations, so they compare only between sites with like neighbours, and to about 0.03 electron. A positive imbalance makes Vzz more positive, but uneven p orbitals, which aren't counted, often outweigh it.", "The isomer shift is against a source in Pt, from the density at the nucleus by a straight line that is fitted to the measured shifts of 12 sites. It misses those by nearly a fifth of their range, so the shift isn't given as a value."]}, "run_times": {"this_property": ["r²SCAN single point with electric field gradients (13 atoms, 1,120 k-points): 27 s on 16 vCPUs (Intel Xeon).", "r²SCAN single point with electric field gradients on a coarser k-mesh as a check (13 atoms, 450 k-points): 51 s on 4 vCPUs (Intel Xeon).", "r²SCAN single point (13 atoms, 450 k-points): 49 s on 16 vCPUs (Intel Xeon).", "Together these used 24 vCPU-minutes."]}}